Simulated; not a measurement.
{"material": "amorphous In₂₈Zn₂₈Ga₂₆Al₁₈ oxide", "nominal_atomic_percent": {"Al": 7.63, "Ga": 11.02, "In": 11.86, "O": 57.63, "Zn": 11.86}, "how_its_cells_were_made": "The learned potential PET-MAD-S 1.6 cooled 6 melts of about 100 atoms (starting temperature 3200 to 3500 K) at 71 to 78 K/ps, with its pressure corrected to DFT's, to 45% of their starting temperature, and then to 300 K in a few ps. VASP, in r²SCAN+rVV10 without spin, then relaxed each glass's atoms and volume at 0 K. Springs kept the hot anions from pairing. So fast a quench leaves more disorder than a real glass has, and the composition may really crystallise or unmix.", "cell": "Number 3 of 6. One cell's values scatter about the glass's.", "atoms_in_the_cell": {"Al": 8, "Ga": 11, "In": 13, "O": 60, "Zn": 12}, "structure": {"method": "A learned potential's quench, last relaxed in r²SCAN+rVV10 by our DFT code.", "cubic_cell_side_angstrom": 10.86, "positions_angstrom": {"Al": [[9.31, 7.83, 3.73], [2.07, 2.82, 1.99], [7.06, 6.58, 3.02], [5.88, 1.06, 3.9], [2.59, 3.72, 9.08], [10.01, 9.73, 6.41], [3.0, 5.47, 6.4], [0.22, 5.86, 5.24]], "Ga": [[3.63, 8.11, 1.86], [4.27, 10.68, 6.17], [8.21, 7.88, 7.98], [9.24, 1.25, 8.61], [4.43, 5.2, 0.07], [3.79, 10.07, 10.17], [0.29, 3.58, 7.34], [3.37, 2.7, 4.79], [6.18, 10.61, 1.26], [3.67, 8.02, 7.93], [9.27, 4.44, 3.3]], "In": [[9.25, 1.85, 5.4], [9.14, 9.96, 10.73], [0.81, 9.19, 1.57], [6.98, 9.47, 5.2], [6.1, 7.55, 10.82], [9.58, 1.74, 1.57], [4.68, 2.11, 0.29], [1.48, 0.75, 7.32], [1.12, 5.66, 2.43], [10.4, 3.98, 10.56], [5.09, 2.44, 7.35], [9.31, 6.74, 0.04], [2.01, 8.44, 4.86]], "O": [[8.67, 6.15, 3.69], [6.33, 3.99, 7.01], [9.11, 0.34, 6.79], [3.34, 9.16, 6.5], [9.43, 2.12, 10.34], [2.47, 10.78, 9.1], [0.82, 10.12, 5.94], [1.7, 6.59, 6.0], [2.33, 1.96, 3.53], [2.89, 9.44, 0.74], [8.01, 0.05, 9.3], [7.4, 6.43, 1.27], [5.53, 0.46, 7.33], [10.65, 8.5, 10.55], [3.46, 4.5, 5.04], [2.75, 4.97, 10.27], [0.13, 7.28, 4.19], [2.68, 1.91, 0.61], [1.99, 7.77, 8.72], [8.42, 3.42, 2.02], [5.26, 2.44, 4.81], [5.12, 10.43, 4.59], [0.43, 3.04, 1.43], [10.2, 5.47, 1.4], [9.99, 8.38, 7.59], [5.34, 0.26, 10.46], [10.09, 1.05, 3.57], [2.8, 4.42, 2.27], [7.3, 8.22, 3.59], [4.52, 6.58, 1.25], [3.26, 1.46, 6.3], [2.23, 4.31, 7.47], [7.52, 0.54, 4.33], [0.0, 0.15, 0.79], [4.23, 6.47, 7.12], [8.48, 4.87, 10.02], [8.43, 3.6, 4.79], [5.49, 8.96, 1.38], [8.0, 0.01, 1.39], [4.79, 8.81, 9.2], [0.18, 4.6, 4.02], [6.92, 8.91, 7.17], [4.09, 2.82, 9.11], [5.5, 5.98, 9.64], [7.76, 6.23, 7.45], [9.33, 2.91, 7.68], [5.97, 5.43, 3.74], [7.97, 8.13, 9.88], [1.78, 7.27, 1.34], [10.47, 5.23, 6.77], [5.48, 1.17, 2.19], [0.0, 0.23, 8.77], [9.67, 8.77, 2.26], [1.73, 9.78, 3.33], [3.38, 7.42, 3.58], [5.51, 3.88, 0.73], [9.17, 9.12, 5.0], [1.01, 2.89, 9.12], [0.09, 5.85, 9.61], [0.54, 2.21, 6.12]], "Zn": [[1.71, 6.66, 10.37], [6.56, 4.11, 5.01], [1.16, 1.15, 10.38], [7.37, 4.41, 0.7], [0.35, 6.74, 7.88], [5.91, 5.78, 7.78], [0.86, 9.33, 9.12], [4.11, 5.54, 3.32], [1.05, 0.55, 4.02], [8.87, 10.37, 3.18], [6.39, 10.19, 8.61], [8.33, 4.52, 8.04]]}}, "density": {"method": "The volume that VASP's r²SCAN+rVV10 gave after the learned potential's quench.", "known_error": "It was 4% from the measured density (root mean square) in 45 oxide glasses and dense films.", "g_per_cm3": 5.47}, "thermal_conductivity": {"method": "Calculated by the harmonic theory of Allen and Feldman, in r²SCAN+rVV10 without spin, by our plane-wave PAW DFT code. That relaxed the cell's atoms again at its volume, to 0.003 eV/Å, and found its force constants by perturbation theory, at 500 eV and Γ. They were interpolated to 4×4×4 wavevectors, with the long-ranged forces of the Born charges. A mode's diffusivity sums its couplings to the others by the heat flux, and we gave that sum's delta function a Gaussian's standard deviation of 1 meV, which is four spacings of the lower half of the modes. The modes have Bose–Einstein statistics, and the structure is frozen at every temperature. Anharmonicity, the long free paths of sound waves, any electrons' heat and a film's interfaces are left out.", "known_error": "It usually reads low, and it failed its check on films. For about 55 bulk oxide glasses at room temperature, it gave a median 0.8 of the measured value, and 0.65 to 1.1 for eight in ten. About a quarter of those were measured as diffusivities, which we multiplied by our own heat capacities. For 19 oxide and nitride films the median was 0.8 too, but that range was 0.5 to 1.6, and it predicted the changes between one laboratory's films no better than assuming none. In–Zn and In–Ga–Zn oxides read 0.45 to 0.75, and no oxide of Hf or Zr could be checked. Other temperatures are nearly unchecked, and the cold values can be much lower still, as Si₃N₄'s was at 100 K.", "at_300_k_w_per_m_k": 0.738, "along_x_y_and_z_at_300_k_w_per_m_k": [0.672, 0.816, 0.726], "by_temperature_w_per_m_k": {"100 K": 0.424, "150 K": 0.552, "200 K": 0.637, "250 K": 0.696, "300 K": 0.738, "400 K": 0.79, "500 K": 0.818, "600 K": 0.836}}, "dielectric_response": {"method": "Perturbation theory in r²SCAN+rVV10 by our DFT code, on a shifted 2×2×2 mesh, with the ions' part from the harmonic modes at Γ. One soft mode can dominate that part in a cell.", "known_error": "These weren't themselves checked against measurements. In 356 oxide cells both constants were a median 2% above those of a method in VASP, whose static constant erred by about 25% against measured oxides. That one was 1.6 to 1.8 times too high for five of nine films with much La or Zr, and only 0.4 to 0.6 of the four highest measured constants, those of Nb₂O₅, SrTa₂O₆, LaLuO₃ and a bismuth borate.", "electronic_dielectric_constant": 3.79, "static_dielectric_constant": 13.0, "mean_born_charges_e": {"Al": 2.68, "Ga": 2.87, "In": 3.17, "O": -2.01, "Zn": 2.18}}, "run_times": ["r²SCAN+rVV10 relaxation, perturbation theory with a field and Allen–Feldman sums in our DFT code (104 atoms): 776 s on 16 vCPUs (AMD EPYC)."]}